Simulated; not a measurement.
{"material": "A monolayer of SnGeSSe (Ge and Se above, Sn and S below), of SnS's type", "series": ["Monolayers of SnS's type, with X and Se above, Sn and S below: the element X changes", "Monolayers of SnS's type, with Ge and Se above, X and S below: the element X changes", "Monolayers of SnS's type, with Ge and X above, Sn and S below: the element X changes", "Monolayers of SnS's type, with Ge and Se above, Sn and X below: the element X changes"], "method": "Plane-wave PAW DFT in VASP, with static nuclei and a dipole correction, for a free-standing layer. It's relaxed in r²SCAN+rVV10 at 600 eV and 10×10 k-points, and everything is relaxed again in each of r²SCAN, PBEsol and LDA. In PBEsol and LDA, in which some of its forms have small gaps, the energies of its path and forms are instead from single points on those structures, with 20×20 k-points. The polar form's lattice is relaxed. HSE06 gives single points on the r²SCAN+rVV10 structures, at 350 eV and 8×8 k-points. Levels are generalised Kohn–Sham ones, on the mesh and the lines of symmetry, or for HSE06 on its mesh and at the main method's edges and valleys. Spin–orbit coupling is left out unless it's named, and starts with spin were tried in r²SCAN+rVV10. The layer's type of structure is assumed, and it may never have been made in that form. The polar form is tested by shaking it and relaxing it again without symmetry, in one cell. A reversal is the same in every cell, on the polar form's lattice. Its path is a climbing-image elastic band without symmetry, by way of the lowest of several forms that lie midway between the polarities. Any other of those that lies under that band's top gets a band too, and the lowest top, to within 1%, is the barrier. It's tested for a lower way beside it, by its curvatures or, if it's a midway form, by a shake. HSE06's barrier is only the highest of its energies at the summits and wells of r²SCAN+rVV10's path, and not its own saddle's. Real layers switch by nuclei and moving walls, so the barrier gives no coercive field or Curie temperature. The FFT grids are set by hand, so that compared runs share them, and VASP warns wherever one is under its accurate size.", "definitions": "The layer has two puckered planes, in a rectangular cell of 4 atoms. Its polar shift is the metals' along x (armchair), against the chalcogens that they face across the layer. The polarisation is the dipole per area, from Berry phases on the straight way from no shift, and the effective charge is a metal's share of that dipole over the shift. The potential's step is the electrostatic potential in the vacuum above less that below, and so is positive where the dipole points up. An electron's vacuum level is that much higher below than above. The barrier is the top of the path over the polar form, with that form's lattice held. A free lattice could instead turn its polar axis by way of the form with the shift along the diagonal, which lies far lower.", "known_errors": ["Against measurements, r²SCAN+rVV10's mean absolute error, as a share of their mean, is 0.4% for lattice constants (16 values; 8% in changes between like cases, with 15 of 16 the right way; mark met); 21% for polar displacements in the types of NbOI₂ and CuInP₂S₆ (8 values, mostly too low; 33% in changes between like cases, with 5 of 5 the right way; mark missed); 5% for the metals' pairing in NbOI₂'s type (3 values, mostly too high; 16% in changes between like cases, with 3 of 3 the right way; mark met); and it's right on whether one cell is polar, antipolar or centred for 17 of 17 compounds (mark met). The marks are our own, and were set beforehand. Nearly all those measurements are of bulk crystals, and some at room temperature. They don't include the lattices of SnS, SnSe, GeS or GeSe, on which the methods differ far more.", "Polarisations and barriers weren't checked against measurements. In an early sample of these monolayers, r²SCAN+rVV10's barriers differ from the RPA's by 4.6% (4 cases, mostly above, and 8% at worst). A barrier depends steeply on the lattice. Repeats with other shakes and four times the search found no lower form, and moved the relaxed barriers by up to 0.2 meV a cell in SnS, GeSe and In₂Se₃, and 2.5 meV (0.9%) in CuInP₂S₆.", "In an early sample, Quantum ESPRESSO differs from VASP by 0.1% (2 cases, mostly below, and 0.8% at worst) in the polarisation, and 3.0% (2 cases, and 47% at worst) in the barrier. Each such percentage is the sum of the differences' sizes over the sum of the values'. A later case can differ by more than the sample's worst.", "Band edges and gaps weren't checked against measurements. These methods' gaps, HSE06's included, are usually under a free layer's quasiparticle gap."], "verdict": {"r²SCAN+rVV10": "The polar form is a local minimum.", "r²SCAN": "The polar form is a local minimum.", "PBEsol": "The polar form is a local minimum.", "LDA": "The polar form is a local minimum.", "methods_agree_on_whether_it_has_a_stable_polar_form": "yes"}, "form_relaxed_from_a_polar_start": {"r²SCAN+rVV10": {"lattice_A": [4.495, 3.87], "thickness_A": 2.75, "polar_shift_A": 0.508}, "r²SCAN": {"lattice_A": [4.642, 3.846], "thickness_A": 2.75, "polar_shift_A": 0.585}, "PBEsol": {"lattice_A": [4.115, 3.996], "thickness_A": 2.67, "polar_shift_A": 0.227}, "LDA": {"lattice_A": [4.066, 3.962], "thickness_A": 2.66, "polar_shift_A": 0.211}, "r²SCAN+rVV10_bonds_A": ["Sn: 2 S at 2.64, 1 Se at 2.70, 2 S at 3.38", "Ge: 1 S at 2.38, 2 Se at 2.59, 2 Se at 3.38"], "polarisation_pC_per_m": {"r²SCAN+rVV10": 422.0, "r²SCAN": 452.0, "PBEsol": 235.0, "LDA": 230.0, "HSE06": 419.0}, "effective_charge_e": {"r²SCAN+rVV10": 4.5, "r²SCAN": 4.3, "PBEsol": 5.3, "LDA": 5.5, "HSE06": 4.5}, "potential's_step_V": {"r²SCAN+rVV10": -0.42, "r²SCAN": -0.424, "PBEsol": -0.441, "LDA": -0.424, "HSE06": -0.451}, "gap_eV": {"r²SCAN+rVV10": 1.561, "r²SCAN": 1.706, "PBEsol": 0.989, "PBEsol with spin–orbit coupling": 0.914, "LDA": 0.939, "HSE06": 1.852}, "valence_and_conduction_edges_against_the_vacuum_above_eV": {"r²SCAN+rVV10": [-5.113, -3.552], "r²SCAN": [-5.256, -3.55], "PBEsol": [-4.622, -3.633], "PBEsol with spin–orbit coupling": [-4.589, -3.675], "LDA": [-4.729, -3.79], "HSE06": [-5.263, -3.41]}, "their_places": {"r²SCAN+rVV10": ["0.80 of the way from Γ to X", "0.81 of the way from Γ to Y"], "PBEsol with spin–orbit coupling": ["0.80 of the way from Γ to X", "0.85 of the way from Γ to Y"], "HSE06": ["0.80 of the way from Γ to X", "0.81 of the way from Γ to Y"]}}, "other_forms'_energies_on_that_lattice_meV_per_cell": {"with no polar shift": {"r²SCAN+rVV10": 312.35, "r²SCAN": 465.92, "PBEsol": 21.25, "LDA": 17.34, "HSE06": 291.77}, "with the shift turned along y": {"r²SCAN+rVV10": 294.94, "r²SCAN": 441.65, "PBEsol": 15.88, "LDA": 12.75}, "with the cell's two metals shifted opposite ways": {"r²SCAN+rVV10": 146.38, "r²SCAN": 167.04, "PBEsol": "relaxes to the polar form", "LDA": "relaxes to the polar form"}, "relaxed from a start with the two planes slid opposite ways, and the metals close together between the chalcogens": {"r²SCAN+rVV10": 96.81, "r²SCAN": 71.96, "PBEsol": 257.08, "LDA": 289.23}}, "other_forms'_energies_on_their_own_lattices_meV_per_cell": {"with no polar shift": {"r²SCAN+rVV10": 99.89, "r²SCAN": 131.55, "PBEsol": 12.26, "LDA": 10.47}, "with the shift along the diagonal": {"r²SCAN+rVV10": 54.39, "r²SCAN": 75.39, "PBEsol": 4.23, "LDA": 3.57}}, "reversal_with_the_lattice_held": {"barrier_meV_per_cell": {"r²SCAN+rVV10": 253.68, "r²SCAN": 356.66, "PBEsol": 15.88, "LDA": 12.75, "HSE06": 237.52}, "methods_agree_that_the_top_is_above_the_polar_form": "yes", "route": {"r²SCAN+rVV10": "Relaxed along its whole length. At its top the upper and lower metals' shifts are 0.04 and −0.36 Å along x, and their mean is 0.14 Å along y.", "r²SCAN": "Relaxed along its whole length. At its top the upper and lower metals' shifts are 0.01 and −0.42 Å along x, and their mean is 0.17 Å along y.", "PBEsol": "By the form with the shift turned along y, which is its top to within 0.5 meV.", "LDA": "By the form with the shift turned along y, which is its top to within 0.5 meV."}, "r²SCAN+rVV10_path": {"distance_over_all_atoms_A": [0.0, 0.17, 0.41, 0.63, 0.81, 1.01, 1.21, 1.4, 1.57, 1.74], "energy_meV_per_cell": [0.0, 36.2, 169.4, 177.6, 151.2, 196.9, 253.7, 176.5, 48.1, 0.1], "polar_shift_A": [0.51, 0.42, 0.26, 0.11, 0.05, -0.04, -0.16, -0.3, -0.41, -0.51], "bonds_at_the_top_A": ["Sn: 1 Se at 2.67, 1 S at 2.69, 1 S at 2.72, 1 S at 3.27, 1 S at 3.30", "Ge: 1 S at 2.35, 1 Se at 2.75, 1 Se at 2.86, 1 Se at 3.09, 1 Se at 3.19"], "largest_force_left_at_the_top_eV_per_A": 0.018}}, "other_forms_in_larger_cells": {"search": "The learned potential PET-MAD relaxed 96 shaken starts in cells of 1×1, 2×1, 1×2, 3×1 and 2×2, on the polar form's lattice. It found no other form lower than 10 meV an atom above the polar one."}, "r²SCAN+rVV10_structure_relaxed_from_a_polar_start": {"cell_A": [[4.4954, 0.0, 0.0], [0.0, 3.8701, 0.0], [0.0, 0.0, 17.0]], "fractional_positions": {"Ge": "0.0940 0.0000 0.5808", "Sn": "0.6099 0.5000 0.4192", "Se": "0.4771 0.5000 0.5742", "S": "0.0008 0.0000 0.4428"}}, "run_times": ["r²SCAN+rVV10 relaxation in VASP, 11 runs (4 atoms): 196 to 844 s each on 16 vCPUs (AMD EPYC, Intel Xeon).", "r²SCAN+rVV10 single point and bands in VASP (4 atoms): 204 s on 32 vCPUs (AMD EPYC).", "r²SCAN+rVV10 relaxation in VASP (4 atoms): 539 s on 8 vCPUs (Intel Xeon).", "r²SCAN+rVV10 elastic band in VASP, 2 runs (4 atoms): 1,745 to 2,034 s each on 32 vCPUs (AMD EPYC).", "r²SCAN+rVV10 Berry phases in VASP (4 atoms): 540 s on 32 vCPUs (Intel Xeon).", "r²SCAN relaxation in VASP, 10 runs (4 atoms): 173 to 985 s each on 16 vCPUs (AMD EPYC, Intel Xeon).", "r²SCAN single point and bands in VASP (4 atoms): 97 s on 32 vCPUs (AMD EPYC).", "r²SCAN relaxation in VASP (4 atoms): 405 s on 8 vCPUs (AMD EPYC).", "r²SCAN elastic band in VASP, 2 runs (4 atoms): 1,474 to 1,979 s each on 32 vCPUs (AMD EPYC, Intel Xeon).", "r²SCAN Berry phases in VASP (4 atoms): 559 s on 32 vCPUs (AMD EPYC).", "PBEsol relaxation in VASP, 8 runs (4 atoms): 89 to 733 s each on 8 vCPUs (AMD EPYC, Intel Xeon).", "PBEsol single point and bands in VASP (4 atoms): 117 s on 16 vCPUs (Intel Xeon).", "PBEsol single point and bands with spin–orbit coupling in VASP (4 atoms): 421 s on 32 vCPUs (AMD EPYC).", "PBEsol relaxation in VASP, 2 runs (4 atoms): 404 to 448 s each on 16 vCPUs (AMD EPYC).", "PBEsol elastic band in VASP (4 atoms): 826 s on 32 vCPUs (Intel Xeon).", "PBEsol Berry phases in VASP (4 atoms): 309 s on 16 vCPUs (Intel Xeon).", "PBEsol single points in VASP, 8 runs (4 atoms): 60 to 219 s each on 16 vCPUs (AMD EPYC, Intel Xeon).", "PBEsol single points in VASP, 5 runs (4 atoms): 80 to 103 s each on 32 vCPUs (Intel Xeon).", "LDA relaxation in VASP, 8 runs (4 atoms): 142 to 864 s each on 8 vCPUs (AMD EPYC, Intel Xeon).", "LDA single point and bands in VASP (4 atoms): 155 s on 16 vCPUs (AMD EPYC).", "LDA relaxation in VASP, 2 runs (4 atoms): 243 to 401 s each on 16 vCPUs (AMD EPYC).", "LDA elastic band in VASP (4 atoms): 669 s on 32 vCPUs (AMD EPYC).", "LDA Berry phases in VASP (4 atoms): 226 s on 16 vCPUs (AMD EPYC).", "LDA single points in VASP, 8 runs (4 atoms): 49 to 96 s each on 16 vCPUs (Intel Xeon).", "LDA single points in VASP, 5 runs (4 atoms): 70 to 180 s each on 32 vCPUs (AMD EPYC, Intel Xeon).", "HSE06 single point in VASP, 5 runs (4 atoms): 1,209 to 1,994 s each on 32 vCPUs (AMD EPYC, Intel Xeon).", "r²SCAN+rVV10 single points with spin in VASP, 2 runs (4 atoms): 629 to 736 s each on 16 vCPUs (AMD EPYC).", "HSE06 Berry phases in VASP (4 atoms): 985 s on 16 vCPUs (Intel Xeon).", "a search for other forms with the learned potential PET-MAD (16 atoms): 58 s on 16 vCPUs (Intel Xeon)."]}